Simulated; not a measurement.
{"formula": "Zr2Te3", "space_group": "R-3", "property": "optical response and colour of a metal", "method": {"name": "r²SCAN+rVV10", "program": "dft", "known_error": "In our tests on 21 metals, its reflectance near 633 nm missed the measured one by 4 percentage points in the median, but by 19 to 28 in copper, TiN and AuAl₂, and in an earlier test by 38 in VN."}, "notes": ["The spectrum is that of independent particles, without local fields or spin–orbit coupling. The free electrons' damping isn't calculated, but taken as 0.1 eV. The transitions between bands are smeared by 0.1 eV, and their lifetimes, which would smooth peaks and dips, are left out.", "A reflectance is a flat surface's at normal incidence, and the colour is that of its mirror reflection in daylight. They and ε are means over polarisations. The film is free-standing and has that mean ε, and the sunlight is AM1.5G. The sphere is far smaller than the wavelength, and a value for a range is a mean over photon energy.", "The lowest plasmon is taken as the first energy at which ε₁ rises through zero with an ε₂ under 2, or under 5 if that zero is sharp. The strongest peak of energy loss can lie far higher. Over 8 eV ε₁ often grazes zero, so the plasmon can be many eV wide, and another zero could have counted. Its energy hasn't been tested against measurement."], "values": {"unscreened_plasma_energy_of_free_electrons_eV": 2.52, "least_unscreened_plasma_energy_over_polarisations_eV": 0.8, "polarisation_of_plasmon_and_onset": "across c", "lowest_plasmon_eV": 17.32, "interband_onset_eV": null, "reflectance_percent": {"450 nm": 33, "550 nm": 34, "633 nm": 39, "650 nm": 38}, "permittivity_at_633_nm": {"ε1": 4.0, "ε2": 11}, "interband_ε2": {"0.5 eV": 25, "0.75 eV": 23, "1 eV": 20, "1.25 eV": 16, "1.5 eV": 12, "2 eV": 10, "3 eV": 9.1, "5 eV": 10}, "colour_CIELAB": {"L*": 66, "a*": 3, "b*": 2, "C*": 4}, "sunlight_absorbed_by_an_opaque_piece_percent": 58, "daylight_through_a_10_nm_film_percent": 45, "width_of_hyperbolic_range_eV": 0.06, "absorption_of_a_small_sphere_in_water_um2_per_um3": {"400 to 700 nm": 15, "700 to 1350 nm": 8.3}, "mean_interband_ε2_from_800_to_2500_nm": 19}, "structure": {"cell": {"a": 6.984, "c": 20.132}, "sites": [["Zr", "3a", 0, 0, 0], ["Zr", "3b", 0, 0, 0.5], ["Zr", "6c", 0, 0, 0.1608], ["Te", "18f", 0.0024, 0.3486, 0.9214]], "relaxed_in": "r²SCAN+rVV10", "starting_structure": "a calculated one from the Materials Project"}, "ground_state": {"method": "r²SCAN+rVV10", "program": "dft", "energy_above_hull_meV_per_atom": 2, "magnetic_order": "none"}, "notes_on_the_results": {"notes": ["The free electrons' plasma energy is 2.52 eV (3.0 across c and 0.8 along c). The plasmon is given for light polarised across c, where the crystal conducts best. That polarisation's ε₁ first rises through zero at 0.83 eV, but with an ε₂ of 17 that is too damped to count as a plasmon. The lowest zero that is sharp, or has little loss, is the plasmon at 17.32 eV.", "Up to 8 eV, the mean ε₂ of the transitions between bands has local peaks of 24 at 0.6 eV and 10 at 5.1 eV. For light polarised across c, the ε₂ of the transitions between bands is already over 1 at 0.3 eV, the lowest energy that is looked at, so no onset is given. A clear window, in which it stays under 1 just above the plasmon, is looked for only where the plasmon lies under 5 eV.", "At 633 nm, by axis, ε is 3.2 + 13i across c and 5.6 + 7.7i along c. Depending on the polarisation, it reflects 42% across c and 31% along c, a contrast of 11 points.", "The absorption of a small sphere of it in water has no strong, clear peak between 0.5 and 5 eV, but rises to 39 μm² per μm³ by 5 eV. The sphere's plasmon needs ε₁ near −3.5 and a small ε₂.", "From 0.3 eV, the lowest energy that is looked at, to 0.36 eV the crystal is hyperbolic: ε₁ is negative for one polarisation and positive for another, and in both larger in size than ε₂. The loss matters least at 0.30 eV, where ε is −65 + 46i across c and 39 + 19i along c. Its upper end is set by the negative ε₁, and just beyond it ε is −33 + 34i across c."]}, "run_times": {"this_property": ["r²SCAN+rVV10 single point with independent-particle optics (10 atoms, 245 k-points, 98 empty bands): 9.6 min on 16 vCPUs (AMD EPYC)."]}}